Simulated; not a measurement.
{"formula": "Rb4Au2BrCl", "space_group": "P2/m", "property": "effective masses", "method": {"name": "r²SCAN+rVV10 without spin–orbit coupling or phonons, as the bare bands' conductivity masses, averaged over each edge's carriers at 300 K", "program": "The DFT code and BoltzTraP2 26.3.1", "known_error": "We have no test on bands as narrow as its holes', whose masses depend strongly on the functional, and whose real carriers often hop as small polarons, while in our tests the electrons' masses of 12 semiconductors were 8% off HSE06's."}, "notes": ["A carrier's mass is the harmonic mean over directions.", "The distance to the next band is the least at one k-point, among the states within 0.1 eV of the edge.", "Values are capped at 50 mₑ. A heavier mass is only rough, and the interpolation's noise can make it far too light.", "Coordinates of k are in the reciprocal axes of the conventional cell.", "The remaining notes are on the crystal's structure and ground state.", "In our tests on compounds of Rh, Ir, Pd, Pt or Au with oxygen or a halogen, the gap in r²SCAN+rVV10 was typically 30 to 50% narrower than HSE06's, which may itself be too wide."], "values": {"electron_mass_mₑ": 0.43, "electron_masses_by_direction_mₑ": {"normal to the ab plane": 0.33, "along a": 0.51, "along b": 0.52}, "electron_density_of_states_mass_mₑ": 0.44, "effective_density_of_conduction_states_at_300_K_per_cm3": 7.2e+18, "conduction_bottom_at": "zone-boundary point k = (0, 0, 0.5)", "distance_to_the_next_conduction_band_eV": 0.11, "hole_mass_mₑ": 3.9, "hole_masses_by_direction_mₑ": {"along b": 2.5, "along a": 2.7, "normal to the ab plane": "over 50"}, "hole_density_of_states_mass_mₑ": 9.9, "effective_density_of_valence_states_at_300_K_per_cm3": 7.9e+20, "valence_top_at": "near k = (0, 0.36, 0.5)", "distance_to_the_next_valence_band_eV": 0.12}, "structure": {"cell": {"a": 8.243, "b": 4.756, "c": 8.399, "beta": 109.07}, "sites": [["Rb", "2m", 0.254, 0, 0.7433], ["Rb", "2n", 0.2597, 0.5, 0.261], ["Au", "1a", 0, 0, 0], ["Au", "1e", 0.5, 0.5, 0], ["Br", "1f", 0, 0.5, 0.5], ["Cl", "1g", 0.5, 0, 0.5]], "relaxed_in": "r²SCAN+rVV10", "starting_structure": "a calculated one from the Alexandria database"}, "ground_state": {"method": "r²SCAN+rVV10", "program": "dft", "energy_above_hull_meV_per_atom": 65, "magnetic_order": "none"}, "notes_on_the_results": {"notes": ["Holes, whose edge lies at a point near k = (0, 0.36, 0.5): 2.52 mₑ along b, 2.72 along a and 140 normal to the ab plane, with a harmonic mean of 3.89. Their density-of-states mass, with all bands and valleys, is 9.94 mₑ. At the edge's own wavevector, the next band lies 0.45 eV lower. Among the states within 0.1 eV of the edge, that vertical distance falls to about 0.12 eV."]}, "run_times": {"this_property": ["r²SCAN+rVV10 single point with band energies, 6 runs (8 atoms, 32 k-points): from 5 s (bands at 275 k-points) to 13 s (bands at 320 k-points) on 16 vCPUs, summing to 59 s.", "r²SCAN+rVV10 single point with band energies (8 atoms, 32 k-points, bands at 1 k-point): 9 s on 4 vCPUs (Intel Xeon).", "BoltzTraP2, band interpolation and Boltzmann transport (8 atoms, 4 bands, 694 irreducible k-points): 16 s on 4 vCPUs (AMD EPYC).", "Together these used 17 vCPU-minutes."]}}